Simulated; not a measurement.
{"formula": "HfRh4Zn3", "space_group": "P4/mmm", "property": "optical response and colour of a metal", "method": {"name": "r²SCAN", "program": "dft", "known_error": "In our tests on 21 metals, its reflectance near 633 nm missed the measured one by 4 percentage points in the median, but by 19 to 28 in copper, TiN and AuAl₂, and in an earlier test by 38 in VN."}, "notes": ["The spectrum is that of independent particles, without local fields or spin–orbit coupling. The free electrons' damping isn't calculated, but taken as 0.1 eV. The transitions between bands are smeared by 0.1 eV, and their lifetimes, which would smooth peaks and dips, are left out.", "A reflectance is a flat surface's at normal incidence, and the colour is that of its mirror reflection in daylight. They and ε are means over polarisations. The film is free-standing and has that mean ε, and the sunlight is AM1.5G. The sphere is far smaller than the wavelength, and a value for a range is a mean over photon energy.", "The lowest plasmon is taken as the first energy at which ε₁ rises through zero with an ε₂ under 2, or under 5 if that zero is sharp. The strongest peak of energy loss can lie far higher. Over 8 eV ε₁ often grazes zero, so the plasmon can be many eV wide, and another zero could have counted. Its energy hasn't been tested against measurement."], "values": {"unscreened_plasma_energy_of_free_electrons_eV": 4.57, "least_unscreened_plasma_energy_over_polarisations_eV": 4.38, "polarisation_of_plasmon_and_onset": "none, as they are those of the mean ε", "lowest_plasmon_eV": 14.09, "interband_onset_eV": null, "reflectance_percent": {"450 nm": 51, "550 nm": 53, "633 nm": 49, "650 nm": 49}, "permittivity_at_633_nm": {"ε1": 6.1, "ε2": 19}, "interband_ε2": {"0.5 eV": 30, "0.75 eV": 29, "1 eV": 26, "1.25 eV": 20, "1.5 eV": 21, "2 eV": 20, "3 eV": 15, "5 eV": 8.0}, "colour_CIELAB": {"L*": 77, "a*": -2, "b*": 1, "C*": 2}, "sunlight_absorbed_by_an_opaque_piece_percent": 45, "daylight_through_a_10_nm_film_percent": 22, "width_of_hyperbolic_range_eV": 0.0, "absorption_of_a_small_sphere_in_water_um2_per_um3": {"400 to 700 nm": 13, "700 to 1350 nm": 6.0}, "mean_interband_ε2_from_800_to_2500_nm": 24}, "structure": {"cell": {"a": 4.305, "c": 6.113}, "sites": [["Hf", "1a", 0, 0, 0], ["Rh", "4i", 0, 0.5, 0.2602], ["Zn", "1b", 0, 0, 0.5], ["Zn", "1c", 0.5, 0.5, 0], ["Zn", "1d", 0.5, 0.5, 0.5]], "relaxed_in": "r²SCAN", "starting_structure": "a calculated one from the Open Quantum Materials Database"}, "ground_state": {"method": "r²SCAN", "program": "dft", "energy_above_hull_meV_per_atom": 0, "magnetic_order": "none"}, "notes_on_the_results": {"notes": ["The free electrons' plasma energy is 4.57 eV (4.7 across c and 4.4 along c). The mean ε₁ first rises through zero at 1.18 eV, but with an ε₂ of 22 that is too damped to count as a plasmon. The lowest zero that is sharp, or has little loss, is the plasmon at 14.09 eV.", "The mean ε₂ of the transitions between bands is already over 1 at 0.3 eV, the lowest energy that is looked at, so no onset is given. A clear window, in which it stays under 1 just above the plasmon, is looked for only where the plasmon lies under 5 eV.", "At 633 nm, depending on the polarisation, it reflects 51% across c and 45% along c, a contrast of 6 points.", "The absorption of a small sphere of it in water has no strong, clear peak between 0.5 and 5 eV, but rises to 55 μm² per μm³ by 5 eV. The sphere's plasmon needs ε₁ near −3.5 and a small ε₂.", "From 2.69 eV to 3.42 eV, ε₁ is negative for one polarisation and positive for another, and that is the widest of several such stretches. But to count as hyperbolic it has to be larger in size than ε₂ in both, and no such range is 0.05 eV wide. Within that stretch it comes nearest at 2.76 eV, where ε is 2.1 + 16i across c and −3.3 + 25i along c."]}, "run_times": {"this_property": ["r²SCAN single point with independent-particle optics (8 atoms, 490 k-points, 61 empty bands, k·p interpolation between the k-points): 24 min on 4 vCPUs (AMD EPYC)."]}}